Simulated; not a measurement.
{"title": "Ta dissolved in WC", "series": ["Guests in WC, between the sites", "Guests in WC, on the W site", "Ta in conducting carbides, between the sites", "Ta in conducting carbides, on a metal's site"], "method": "Plane-wave PAW DFT in our DFT code, in a neutral periodic cell of the ideal crystal, of fixed size, at 0 K, with no zero-point energy or spin–orbit coupling. The learned potential PET-OMat-S 1.0 proposed starting structures, and gives none of the values. r²SCAN relaxed them with quicker settings: a 2×2×2 k-mesh, a smearing of 0.2 eV, coarser grids, larger cores for a host's late metals, and plane waves that fade out around 390 eV. r²SCAN's energies are single points at those structures, on a 6×6×6 mesh (interpolated from a coarser one) with that cutoff at 390 eV and a search for lower electronic and magnetic states, and are extrapolated from a smearing of 0.1 eV to none. PBEsol, RPBE and optB86b-vdW gave single points on the coarse mesh, with spin only where r²SCAN has moments and with those structures stretched to each one's own lattice, and take r²SCAN's correction for the mesh. Tantalum has 13 valence electrons.", "definitions": "A solution energy is that of putting one guest atom in the crystal, and is positive where that costs energy. The guest comes from body-centred cubic Ta. A removed host atom goes to a reservoir at either of two limits. Each is where the host meets that pure element (body-centred cubic W; diamond) or, if that comes first, where the other element's vacancies cost nothing. Each method has its own limits, which are named as in r²SCAN. These are outer bounds, which ignore antisites, the host's other compounds and any that the guest would form. A relaxation volume is by how much the defect would swell the crystal at a fixed shape (which the bulk modulus also assumes), from the cell's pressure. The strain energy is roughly what that swelling would take off the solution energy, and hasn't been taken off. A route's highest saddle includes the making of any vacancy, and so is its activation energy in equilibrium, along its easiest direction. Routes and sites that aren't listed aren't compared, and may be lower.", "known_errors": "These solution energies haven't been checked against measurements. Interstitials' barriers in compounds haven't been checked against measurements. In compounds, activation energies were on average 51% off the measured ones, and 9 of 10 were too high. That misses our mark for the values. In tests, a final mesh 1.6 times as dense moved 9 solution energies by 0.03 eV on average (0.9% of their size, and 0.06 eV at most). Cells of twice the size moved 15 solution energies by 0.05 eV on average (1.4% of their size, and 0.19 eV at most). VASP in our DFT code's place moved 9 solution energies by 0.01 eV on average (0.3% of their size, and 0.03 eV at most).", "doubts": ["Some of these results are doubtful; see the notes after them."], "host": {"name": "WC", "structure": "WC type", "space_group": "P-6m2 (187)", "r²SCAN lattice constants, Å": [2.913, 2.913, 2.836], "r²SCAN bulk modulus, GPa": 404, "supercell": "128 sites, at least 11.34 Å from their images", "formation energy, eV per atom": {"r²SCAN": -0.23, "PBEsol": -0.25, "RPBE": -0.2, "optB86b-vdW": -0.25}, "r²SCAN mean Bader charges, e": {"W": 1.49, "C": -1.49}, "r²SCAN chemical potentials, in eV from the pure elements'": {"W-rich": {"W": 0.0, "C": -0.46}, "C-rich": {"W": -0.46, "C": 0.0}}}, "sites": {"on the W site": {"solution energy, eV": {"against pure W": {"r²SCAN": -0.2, "PBEsol": -0.11, "RPBE": -0.14, "optB86b-vdW": -0.16}, "W-rich": {"r²SCAN": -0.2, "PBEsol": -0.11, "RPBE": -0.14, "optB86b-vdW": -0.16}, "C-rich": {"r²SCAN": -0.66, "PBEsol": -0.6, "RPBE": -0.54, "optB86b-vdW": -0.65}}, "agreement": "r²SCAN, PBEsol, RPBE and optB86b-vdW put its value against pure W from -0.20 to -0.11 eV, a spread of 45% of r²SCAN's value.", "in r²SCAN": {"guest's nearest atoms' distances, Å": {"C": [2.23, 2.23, 2.23, 2.23, 2.23, 2.23], "W": [2.84, 2.84]}, "guest's Bader charge, e": 1.82, "guest's Bader volume, Å³": 10.5, "guest's moment, μB": 0.0, "relaxation volume, Å³": 1.9, "those distances in the perfect crystal, Å": {"C": [2.2, 2.2, 2.2, 2.2, 2.2, 2.2], "W": [2.84, 2.84]}, "guest's distance from the site, Å": 0.0, "largest move of a host atom, Å": 0.03, "strain energy of the fixed cell, eV": 0.0, "atoms around the guest (x y z from it, Å)": "C 1.47 -0.85 -1.44; C 1.47 -0.85 1.44; C -1.47 -0.85 1.44; C -1.47 -0.85 -1.44; C 0.00 1.70 1.44; C 0.00 1.70 -1.44; W 0.00 0.00 2.84; W 0.00 0.00 -2.84; W 1.46 -2.53 0.00; W 2.92 0.00 0.00; W -1.46 2.53 0.00; W -2.92 0.00 0.00; W 1.46 2.53 0.00; W -1.46 -2.53 0.00"}}, "added, as an interstitial": {"solution energy, eV": {"r²SCAN": 11.33, "PBEsol": 11.07, "RPBE": 10.93, "optB86b-vdW": 11.02}, "agreement": "r²SCAN, PBEsol, RPBE and optB86b-vdW put it from 10.93 to 11.33 eV, a spread of 4% of r²SCAN's value.", "in r²SCAN": {"form": "The guest is on a site of W, 0.07 Å from its centre. Empty or shared site: C (2.2 Å from the guest). An atom of C (2.3 Å from the guest) lies off the sites, 1.58 Å from an atom of C. An atom of W (2.9 Å from the guest) lies off the sites, 2.16 Å from an atom of C.", "guest's nearest atoms' distances, Å": {"C": [2.21, 2.21, 2.21, 2.25, 2.27, 2.34], "W": [2.83]}, "guest's Bader charge, e": 1.76, "guest's Bader volume, Å³": 10.9, "guest's moment, μB": 0.0, "relaxation volume, Å³": 22.0, "atoms around the guest (x y z from it, Å)": "C -1.44 -0.81 -1.47; C 1.49 -0.80 -1.42; C 1.46 -0.81 1.46; C 0.02 1.75 -1.42; C 0.00 1.74 1.46; C -1.64 0.86 1.43; W 0.03 0.05 -2.83; W 0.01 0.01 2.88; W 1.51 -2.49 0.01; W -2.22 -1.22 1.44; W 2.93 0.05 0.02; W 1.48 2.57 0.01; W -1.32 -2.69 -0.15; W -1.42 2.66 -0.01; W -3.08 0.24 -0.21", "strain energy of the fixed cell, eV": 0.46}}}, "compared": {"W-rich": {"lowest of these sites": {"r²SCAN": "W site", "PBEsol": "W site", "RPBE": "W site", "optB86b-vdW": "W site"}, "each route's highest saddle over the guest on its lowest site, eV": {"as an interstitial": {"r²SCAN": 15.26, "PBEsol": 15.23, "RPBE": 14.74, "optB86b-vdW": 14.96}, "by W vacancies": {"r²SCAN": 10.18, "PBEsol": 10.55, "RPBE": 9.64, "optB86b-vdW": 10.25}}, "lowest of these routes": {"r²SCAN": "by W vacancies", "PBEsol": "by W vacancies", "RPBE": "by W vacancies", "optB86b-vdW": "by W vacancies"}}, "C-rich": {"lowest of these sites": {"r²SCAN": "W site", "PBEsol": "W site", "RPBE": "W site", "optB86b-vdW": "W site"}, "each route's highest saddle over the guest on its lowest site, eV": {"as an interstitial": {"r²SCAN": 15.72, "PBEsol": 15.72, "RPBE": 15.15, "optB86b-vdW": 15.45}, "by W vacancies": {"r²SCAN": 9.72, "PBEsol": 10.06, "RPBE": 9.23, "optB86b-vdW": 9.76}}, "lowest of these routes": {"r²SCAN": "by W vacancies", "PBEsol": "by W vacancies", "RPBE": "by W vacancies", "optB86b-vdW": "by W vacancies"}}}, "notes_on_the_results": {"doubts": ["The route as an interstitial has doubts, which its own record lists."]}, "run_times": ["r²SCAN relaxation of the perfect supercell, in our DFT code (128 atoms): 47 s on 16 vCPUs (AMD EPYC).", "r²SCAN single points at the full cutoff, on the fine mesh with a search for lower electronic states, and on the coarse mesh, in our DFT code, 2 runs (128 atoms): 577 to 661 s each on 16 vCPUs (AMD EPYC, Intel Xeon).", "single points in PBEsol, RPBE, optB86b-vdW, in our DFT code, 2 runs (128 atoms): 96 to 122 s each on 8 vCPUs (AMD EPYC).", "relaxations of a reference crystal or molecule in each functional, in our DFT code, 8 runs (1 to 8 atoms): 4 to 17 s each on 8 vCPUs (AMD EPYC).", "a search for single sites' forms with the learned potential PET-OMat-S 1.0, which only proposes structures (128 atoms): 33 s on 4 vCPUs (AMD EPYC).", "r²SCAN relaxations of one site, in our DFT code (128 atoms): 160 s on 8 vCPUs (AMD EPYC).", "a search for forms and paths with the learned potential PET-OMat-S 1.0, which only proposes structures, 2 runs (129 atoms): 4,110 to 4,378 s each on 8 vCPUs (AMD EPYC, Intel Xeon).", "a stretch of the search for the lowest path, which is many r²SCAN relaxations and elastic bands, in our DFT code, 12 runs (129 atoms): 2,518 to 6,088 s each on 16 vCPUs (AMD EPYC, AMD EPYC 9755, Intel Xeon).", "a search for forms and paths with the learned potential PET-MAD-S 1.6, which only proposes structures (129 atoms): 19,925 s on 8 vCPUs (AMD EPYC).", "a stretch of the search for the lowest path, which is many r²SCAN relaxations and elastic bands, in our DFT code (129 atoms): 2,450 s on one H100.", "r²SCAN single points at the full cutoff, on the fine mesh with a search for lower electronic states, and on the coarse mesh, in our DFT code, 6 runs (129 atoms): 29 to 42 s each on one H100.", "single points in PBEsol, RPBE, optB86b-vdW, in our DFT code (129 atoms): 38 s on one H100."]}